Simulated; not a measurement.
{"formula": "Bi4V2O11", "space_group": "P2_1/c", "property": "effective masses", "method": {"name": "r²SCAN without spin–orbit coupling or phonons, as the bare bands' conductivity masses, averaged over each edge's carriers at 300 K", "program": "The DFT code and BoltzTraP2 26.3.1", "known_error": "We have no test on bands as narrow as its holes', whose masses depend strongly on the functional, and whose real carriers often hop as small polarons, while in our tests the electrons' masses of 12 semiconductors were 8% off HSE06's."}, "notes": ["A carrier's mass is the harmonic mean over directions.", "The distance to the next band is the least at one k-point, among the states within 0.1 eV of the edge.", "Spin–orbit coupling on its heavy atoms can change the masses markedly.", "Coordinates of k are in the reciprocal axes of the conventional cell."], "caution": "The crystal's structure or ground state is in some doubt; see the notes after the results.", "values": {"electron_mass_mₑ": 1.3, "electron_masses_by_direction_mₑ": {"along b": 1.1, "at 14° from the normal to the ab plane": 1.4, "at 14° from a": 1.6}, "electron_density_of_states_mass_mₑ": 1.3, "effective_density_of_conduction_states_at_300_K_per_cm3": 3.5e+19, "conduction_bottom_at": "Γ", "distance_to_the_next_conduction_band_eV": 0.14, "hole_mass_mₑ": 6.8, "hole_masses_by_direction_mₑ": {"at 20° from a": 3.9, "at 20° from the normal to the ab plane": 7.1, "along b": 23}, "hole_density_of_states_mass_mₑ": 12, "effective_density_of_valence_states_at_300_K_per_cm3": 1e+21, "valence_top_at": "near k = (0, 0.11, 0.42)", "distance_to_the_next_valence_band_eV": 0.0}, "structure": {"cell": {"a": 8.013, "b": 11.344, "c": 5.701, "beta": 108.53}, "sites": [["Bi", "4e", 0.3385, 0.1267, 0.4814], ["Bi", "4e", 0.339, 0.6256, 0.3877], ["V", "4e", 0.0184, 0.6139, 0.7243], ["O", "2a", 0, 0, 0], ["O", "4e", 0.1136, 0.7256, 0.629], ["O", "4e", 0.1632, 0.5551, 0.9838], ["O", "4e", 0.1884, 0.1523, 0.774], ["O", "4e", 0.4924, 0.7465, 0.241], ["O", "4e", 0.4946, 0.5059, 0.7468]], "relaxed_in": "r²SCAN", "starting_structure": "a calculated one from the Materials Project"}, "ground_state": {"method": "r²SCAN", "program": "dft", "energy_above_hull_meV_per_atom": 6, "magnetic_order": "none"}, "notes_on_the_results": {"notes": ["The remaining notes are on the crystal's structure and ground state.", "The crystal's relaxation began in space group P2_1 with 34 atoms in the primitive cell, and ended within 0.03 Å of the higher symmetry of space group P2_1/c.", "Such an estimate is often off by about 10 meV per atom. The estimate rests on a structure that a learned potential relaxed, and DFT didn't.", "Without spin–orbit coupling, a wide gap in r²SCAN of an oxide of Bi is typically within about 10% of the measured edge of absorption."]}, "run_times": {"this_property": ["r²SCAN single point with band energies, 5 runs (34 atoms, 24 k-points): from 38 s (bands at 42 k-points) to 3.2 min (bands at 320 k-points) on 16 vCPUs (AMD EPYC), summing to 11 min.", "r²SCAN single point with band energies (34 atoms, 24 k-points, bands at 1 k-point): 32 s on 4 vCPUs (AMD EPYC).", "BoltzTraP2, band interpolation and Boltzmann transport (34 atoms, 12 bands, 542 irreducible k-points): 6 s on 4 vCPUs (AMD EPYC).", "Together these used 3.0 vCPU-hours."]}}